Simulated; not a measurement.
{"formula": "Ca2NBr", "space_group": "R-3m", "property": "infrared spectrum", "method": {"name": "r²SCAN, from the harmonic vibrations at Γ and the Born charges", "program": "dft", "known_error": "In our tests of r²SCAN on 200 measured infrared and Raman lines of 41 crystals, half of the frequencies were within 1.6% and nine in ten within 7%, soft ones worst, but no intensity was compared with a measurement."}, "notes": ["By symmetry, the optical modes are A1g + Eg, seen in Raman spectra alone; and 2A2u + 2Eu, seen in infrared spectra alone.", "Only a few kinds of bond are examined in naming a mode's motion, so it may also stretch others.", "The lines are at their harmonic, transverse frequencies. Stability away from Γ wasn't calculated. Intensities are areas, averaged over directions and for a mole of the formula as it's written. A relative one has the largest as 100, and is null where symmetry forbids the line. Brackets give the direction of the field that is absorbed. Only the main shares of the kinetic energy are given.", "The remaining notes are on the crystal's structure and ground state.", "The gap in r²SCAN is typically 20 to 30% too narrow, by our tests."], "structure": {"cell": {"a": 3.701, "c": 20.581}, "sites": [["Ca", "6c", 0, 0, 0.2744], ["N", "3a", 0, 0, 0], ["Br", "3b", 0, 0, 0.5]], "relaxed_in": "r²SCAN", "starting_structure": "a calculated one from the Materials Project"}, "values": {"infrared_active_lines": 4, "strongest_line_cm-1": 303, "its_intensity_km_per_mol": 2035, "total_intensity_km_per_mol": 2741, "highest_polar_longitudinal_frequency_cm-1": 501, "lines": [{"frequency_cm-1": 98, "symmetry": "Eu (⊥ c)", "relative_intensity": 4, "raman_active": false, "kinetic_energy": "Br 54%, Ca 40%"}, {"frequency_cm-1": 151, "symmetry": "A2u (∥ c)", "relative_intensity": 6, "raman_active": false, "kinetic_energy": "Br 53%, Ca 44%"}, {"frequency_cm-1": 176, "symmetry": "Eg", "relative_intensity": null, "raman_active": true, "kinetic_energy": "Ca 100%"}, {"frequency_cm-1": 303, "symmetry": "Eu (⊥ c)", "relative_intensity": 100, "raman_active": false, "kinetic_energy": "N 86%", "motion": "stretches Ca–N"}, {"frequency_cm-1": 317, "symmetry": "A1g", "relative_intensity": null, "raman_active": true, "kinetic_energy": "Ca 100%"}, {"frequency_cm-1": 418, "symmetry": "A2u (∥ c)", "relative_intensity": 25, "raman_active": false, "kinetic_energy": "N 90%", "motion": "stretches Ca–N"}]}, "ground_state": {"method": "r²SCAN", "program": "dft", "energy_above_hull_meV_per_atom": 0, "magnetic_order": "none"}, "notes_on_the_results": {"notes": ["The Born charges, as means over directions and each element's atoms, are 2.19 for Ca, −3.03 for N and −1.35 for Br. A line's dipole needn't follow from the mean Born charges, since their principal values run from −3.37 to −2.36 for N and from −1.73 to −1.16 for Br."]}, "run_times": {"this_property": ["r²SCAN DFPT Γ-point phonons, permittivity and Born charges with their ground state (4 atoms, 242 k-points, further k-points of its own for the field's response): 19 s on 4 vCPUs (AMD EPYC)."]}}